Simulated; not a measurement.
{"series": "Knocking Cl, kicked with any ligands of its own, off bare cubic TaN(100), along the normal, after a modification (added Cl)", "what_changes": "the coverage, and with it the site", "about": "These values are gathered from the members' own records, and the series may have further members that aren't given here. A pair of members is compared in the methods that have both. The methods disagree on it if two put it in opposite orders, each by more than any stated margin, and it's otherwise too close to tell if one is within that margin. Signs are counted likewise. A percentage is null where the mean size is within the margin. Agreement between methods doesn't show that they're right.", "quantities": [{"quantity": "the least kick that takes it off, in eV", "methods_and_checks": ["Molecular dynamics in r²SCAN in VASP, on few k-points, with each threshold found to within 3%. Where surfaces are compared, each has one site, chosen for its few bonds to the host, and beside a foreign atom if any is. It needn't be the easiest site. A group's atoms all get the same velocity, and the threshold for a recoil of just one of them could be quite different. A sample was searched again in other functionals. Three thresholds in r²SCAN were checked against electron-beam damage. A threshold's largest part is the energy to free an atom, which was checked by 24 elements' cohesive energies, without zero-point or spin–orbit terms. In r²SCAN those are a mean of 0.36 eV (6%) off, and the differences between elements 0.51 eV (25%), of which 94% have the right sign. The three thresholds meet the marks that were set beforehand, and those differences miss theirs, of 20%. Neither check has a surface of this sort, so it's unchecked."], "members": [{"member": "1 in the cell, or 1.3 per nm²: Cl from atom 64, with 1 bond to Ta", "note": "Its own record lists doubts.", "r²SCAN": 4.53}, {"member": "2 in the cell, or 2.6 per nm²: Cl from atom 48, with 1 bond to Ta", "note": "Its own record lists doubts.", "r²SCAN": 4.5}, {"member": "4 in the cell, or 5.2 per nm²: Cl from atom 64, with 1 bond to Ta", "note": "Its own record lists doubts.", "r²SCAN": 4.33}, {"member": "6 in the cell, or 7.8 per nm²: Cl from atom 64, with 1 bond to Ta", "note": "Its own record lists doubts.", "r²SCAN": 4.08}, {"member": "8 in the cell, or 10.4 per nm²: Cl from atom 70, with 1 bond to Ta", "note": "Its own record lists doubts.", "r²SCAN": 5.11}]}, {"quantity": "the frozen removal energy, in eV", "methods_and_checks": ["In VASP, on few k-points. The energy to take the kicked atoms far away with every atom frozen, theirs and the slab's, as single points on the r²SCAN structure. The slab and the free atoms are each neutral, and each the lowest that a few starting spins led to. The other methods start from r²SCAN's electronic states, and only rVV10 has long-range dispersion. Nothing relaxes, so it's more than a desorption energy. It can't be measured."], "members": [{"member": "1 in the cell, or 1.3 per nm²: Cl from atom 64, with 1 bond to Ta", "note": "Its own record lists doubts.", "r²SCAN": 4.68, "r²SCAN+rVV10": 4.81, "PBEsol": 4.7, "RPBE": 4.26}, {"member": "2 in the cell, or 2.6 per nm²: Cl from atom 48, with 1 bond to Ta", "note": "Its own record lists doubts.", "r²SCAN": 4.61, "r²SCAN+rVV10": 4.74, "PBEsol": 4.64, "RPBE": 4.18}, {"member": "4 in the cell, or 5.2 per nm²: Cl from atom 64, with 1 bond to Ta", "note": "Its own record lists doubts.", "r²SCAN": 4.43, "r²SCAN+rVV10": 4.6, "PBEsol": 4.47, "RPBE": 3.96}, {"member": "6 in the cell, or 7.8 per nm²: Cl from atom 64, with 1 bond to Ta", "note": "Its own record lists doubts.", "r²SCAN": 4.07, "r²SCAN+rVV10": 4.29, "PBEsol": 4.31, "RPBE": 3.54}, {"member": "8 in the cell, or 10.4 per nm²: Cl from atom 70, with 1 bond to Ta", "note": "Its own record lists doubts.", "r²SCAN": 4.75, "r²SCAN+rVV10": 4.92, "PBEsol": 4.92, "RPBE": 4.33}], "agreement": {"margin": 0.1, "all methods": {"on_each_member's_sign": {"agree": 5, "disagree": 0}, "on_each_pair's_order": {"agree": 8, "disagree": 0, "too_close_to_tell": 2}}, "r²SCAN+rVV10 against r²SCAN": {"on_each_member's_sign": {"agree": 5, "disagree": 0}, "on_each_pair's_order": {"agree": 8, "disagree": 0, "too_close_to_tell": 2}, "mean_difference": 0.164, "mean_absolute_difference_as_percent_of_the_mean_size": 3.6, "mean_absolute_difference_in_changes_between_members_as_percent_of_their_mean_size": 13.7}, "PBEsol against r²SCAN": {"on_each_member's_sign": {"agree": 5, "disagree": 0}, "on_each_pair's_order": {"agree": 8, "disagree": 0, "too_close_to_tell": 2}, "mean_difference": 0.1, "mean_absolute_difference_as_percent_of_the_mean_size": 2.2, "mean_absolute_difference_in_changes_between_members_as_percent_of_their_mean_size": 36.0}, "RPBE against r²SCAN": {"on_each_member's_sign": {"agree": 5, "disagree": 0}, "on_each_pair's_order": {"agree": 8, "disagree": 0, "too_close_to_tell": 2}, "mean_difference": -0.454, "mean_absolute_difference_as_percent_of_the_mean_size": 10.1, "mean_absolute_difference_in_changes_between_members_as_percent_of_their_mean_size": 16.8}}}]}